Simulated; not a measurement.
{"property": "hyperfine couplings of a paramagnetic defect, as ESR and ENDOR would see them", "host": "silicon", "formula": "Si", "defect": "As on a site of Si next to Se on a site of Si", "symbol": "As_Si–Se_Si", "charge": 0, "spin_S": "1/2", "method": "Every coupling is calculated by DFT, and not measured, in the plane-wave PAW program VASP 6.6.1 (a patched build), with the tensors as in Szász, Hornos, Marsman and Gali (Phys. Rev. B 88, 075202). Each is under its method's name: the screened hybrid HSE06; DD-PBE0, an unscreened hybrid with a share of 1/ε∞ = 0.089 of exact exchange (with ε∞ from HSE06 in our DFT code); the meta-GGA r²SCAN; or the GGA PBEsol. With less exact exchange a trapped carrier tends to spread further. The cell has 216 sites, on r²SCAN's lattice from our DFT code, with the Γ point alone, a cutoff of 280 eV and the PAW files As_GW, Se_GW and Si_GW. The starting structure and the spin came from an earlier search over sites, shapes and spins, in r²SCAN and HSE06 in our DFT code. HSE06 relaxed it at that spin, aiming at forces under 0.05 eV/Å. Each method was then made self-consistent at that one structure and spin, from HSE06's orbitals. To show the one k-point's error, which is probably smaller in the hybrids, PBEsol was also run on a 2×2×2 Monkhorst–Pack mesh. It leaves out the frozen core's polarisation at As, Se and Si. The calculation is scalar-relativistic, with no spin–orbit coupling, and so has no g shift and no orbital term. It has no vibrations either. Nuclear spins, moments and abundances are from EasySpin's table, after Stone (IAEA INDC(NDS)-0658 and 0650).", "lab_check": "For nuclei other than transition-metal guests' own, the method passed its check against 73 measured couplings of 45 centres: HSE06's median error in a coupling's size was 7%, with 65 within 30%. DD-PBE0's was 7%, r²SCAN's 10% and PBEsol's 19%. HSE06's median error in 16 measured quadrupole couplings' sizes was 8%, and 58 of 71 centres had the point group of their source's model. Signs weren't checked, and many of the measured values were read from abstracts or from others' tables. Another 8 measured centres have no finished calculation.", "known_error": "In tests in HSE06 on a few centres, the largest coupling of the atom with the most spin changed by up to 7% in a cell twice as large (5 centres, in SiC, AlN, Si₃N₄ and HfO₂), by up to 3% with a higher cutoff and finer grids (9 centres), and by under 1% when relaxed further (10). In the first two of those tests, weaker couplings changed by up to 11% and 6%. All of those were at the Γ point. For five more centres in smaller cells of InGaZnO₄, In₂O₃ and ZnO, three of them at a mean-value point, the higher cutoff and finer grids changed none by over 4%. In narrower gaps the spin reaches further, and the errors are larger: for Se⁺ in Si, in PBEsol, 512 sites on a mesh changed the nearest Si's coupling by about 20%, and a weaker one by over a factor of two. Each PAW file was tested on a few small radicals or free ions, against all-electron X2C in PySCF in the same functional, with the coupling's operator by our own code. Each isotope below has VASP's error in a for the worst test with s-like spin, and for the worst with pure p or d spin, whose a comes from polarisation alone, where there was such a test. Those errors are percentages of the all-electron HSE06 value, and a positive one lies on the side away from zero. With p or d spin, much of r²SCAN's and PBEsol's difference from HSE06 in a is this error in the core's treatment, so b and the atoms' spins compare the functionals more fairly. The field gradients weren't tested in that way. Quadrupole couplings of B, Zn, Ga, Ge and In may be somewhat off. Searching 61 defects again, with three times the random moves, found a lower state at 7 of their 183 stable charges (4%).", "definitions": "Couplings are for H = S·A·I, with the state's whole spin S, and include the sign of the isotope's magnetic moment. The isotropic part a is the contact term. The axial part b is half of the dipolar principal value of largest size, so an axial tensor has a + 2b along its axis and a − b across it. At g = 2, 28.0 MHz splits a line by 1 mT. Vzz is the electric field gradient's principal value of largest size, and η is |Vxx − Vyy|/|Vzz|. In the methods other than HSE06, b and Vzz are from the principal values whose axes lie nearest to HSE06's. An atom's spin is the net spin, in electrons, of all the space that is nearer to it than to any other atom, so a vacancy's is shared among its neighbours. The parts by angular momentum are those within its PAW sphere, which misses much of a diffuse orbital and can take in some of a neighbour's. Places are in Å from the defect's middle. They and the axes are in the Cartesian frame of the primitive cell below. A small v is a vacancy.", "notes": ["In HSE06 23% of the net spin lies on the half of the cell's atoms that are furthest from the defect and from its main spins, so its couplings probably depend on the cell's size.", "In PBEsol on the mesh a level is partly filled, or a filled one lies above an empty one, so there the state isn't a gapped ground state at this spin."], "structure_in_HSE06": {"in_words": "One Se lies 0.82 Å from a 4-fold site of Si, with 3 Si at 2.41 Å. One As lies on a 4-fold site of Si, with 3 Si at 2.38 Å. Those two atoms are 3.17 Å apart.", "atoms_as_element_x_y_z_spin": ["Se 0.91 0.91 -0.92 0.02", "As -0.91 -0.91 0.92 0.01", "Si -2.32 0.38 2.32 0.01", "Si 0.38 -2.32 2.32 0.01", "Si -2.32 -2.32 -0.38 0.01", "Si 1.95 -1.00 -1.95 0.11", "Si -1.00 1.95 -1.95 0.11", "Si 1.95 1.95 1.00 0.11"]}, "spin_on_all_atoms_by_element": {"HSE06": {"As": 0.01, "Se": 0.02, "Si": 0.97}, "DD-PBE0": {"As": 0.01, "Se": 0.03, "Si": 0.97}, "r²SCAN": {"As": 0.01, "Se": 0.02, "Si": 0.98}, "PBEsol": {"As": 0.01, "Se": 0.03, "Si": 0.97}, "PBEsol on the mesh": {"As": 0.01, "Se": 0.03, "Si": 0.96}}, "isotopes": {"⁷⁷Se": {"I": "1/2", "γ/2π_MHz/T": 8.157, "natural_abundance_percent": 7.63, "tests_on_radicals": {"with s-like spin": {"all_electron_a_in_HSE06_MHz": 1098, "VASP's_error_percent": {"HSE06": 2, "r²SCAN": -3, "PBEsol": 5}}, "with pure p spin": {"all_electron_a_in_HSE06_MHz": -26.3, "VASP's_error_percent": {"HSE06": 36, "r²SCAN": 220, "PBEsol": -86}}, "VASP's_error_in_b_in_HSE06_percent": 2}}, "⁷⁵As": {"I": "3/2", "γ/2π_MHz/T": 7.315, "Q_barn": 0.314, "natural_abundance_percent": 100.0, "tests_on_radicals": {"with s-like spin": {"all_electron_a_in_HSE06_MHz": 1127, "VASP's_error_percent": {"HSE06": 2, "r²SCAN": -3, "PBEsol": 3}}, "with pure p spin": {"all_electron_a_in_HSE06_MHz": -25.0, "VASP's_error_percent": {"HSE06": 43, "r²SCAN": 218, "PBEsol": -30}}, "VASP's_error_in_b_in_HSE06_percent": 1}}, "²⁹Si": {"I": "1/2", "γ/2π_MHz/T": -8.465, "natural_abundance_percent": 4.6832, "tests_on_radicals": {"with s-like spin": {"all_electron_a_in_HSE06_MHz": -416, "VASP's_error_percent": {"HSE06": 1, "r²SCAN": -5, "PBEsol": 2}}, "with pure p spin": {"all_electron_a_in_HSE06_MHz": -145, "VASP's_error_percent": {"HSE06": 3, "r²SCAN": -15, "PBEsol": 8}}, "VASP's_error_in_b_in_HSE06_percent": -1}}}, "about_the_shells": "No symmetry was imposed on the runs. The approximate point group has those of the crystal's operations that keep the nearby atoms within 0.07 Å (0.2 Å in a flexible network, if its bonds match), and the main spins and their couplings within 15%, in HSE06 or on a mesh if one was run. Spins and tensors are averaged over it, since the supercell and its k-point often have less symmetry than the defect. Where they split like nuclei by more than that, the group found is too low. A shell is the nuclei of one element that lie about as far from the defect's middle and whose principal values match within about 5% of the largest, by symmetry or by chance. Its values are their mean, and its place, neighbours and axis are those of one of them. Only the defect's own atoms, those with the most spin and the most strongly coupled are given, and none that lies nearly as close to the defect's image in the next cell. The values are for one frozen structure, whose spin can be gathered on fewer atoms than ESR finds. A real centre that hops or tunnels between like distortions shows their average, and one on another of the host's sites may differ.", "approximate_point_group": "C3v", "shells": [{"nucleus": "⁷⁷Se", "count": 1, "role": "the defect's own", "place_Å": "0.91 0.91 -0.92", "from_the_nearest_atom_with_the_most_spin_Å": 2.41, "neighbours": "3 Si at 2.41 Å", "spin_on_each_atom": {"HSE06": 0.022, "DD-PBE0": 0.026, "r²SCAN": 0.017, "PBEsol": 0.027, "PBEsol on the mesh": 0.031}, "spin_in_its_sphere_in_HSE06": {"s": 0.029, "p": -0.014, "d": 0.003}, "isotropic_a_MHz": {"HSE06": 985, "DD-PBE0": 878, "r²SCAN": 913, "PBEsol": 688, "PBEsol on the mesh": 758}, "axial_b_MHz": {"HSE06": 14.1, "DD-PBE0": 10.9, "r²SCAN": 14.8, "PBEsol": 7.27, "PBEsol on the mesh": 8.1}, "principal_values_in_HSE06_MHz": [1013, 971, 971], "axis_of_b_in_HSE06": "0.58 0.58 -0.58"}, {"nucleus": "⁷⁵As", "count": 1, "role": "the defect's own", "caution": "Some of these results are doubtful; see the notes after them.", "place_Å": "-0.91 -0.91 0.92", "from_the_nearest_atom_with_the_most_spin_Å": 4.05, "neighbours": "3 Si at 2.38 Å", "spin_on_each_atom": {"HSE06": 0.007, "DD-PBE0": 0.007, "r²SCAN": 0.006, "PBEsol": 0.007, "PBEsol on the mesh": 0.008}, "spin_in_its_sphere_in_HSE06": {"s": 0.003, "p": -0.001}, "isotropic_a_MHz": {"HSE06": 69.6, "DD-PBE0": 71.2, "r²SCAN": 69.7, "PBEsol": 78.8, "PBEsol on the mesh": 47.1}, "axial_b_MHz": {"HSE06": 0.6, "DD-PBE0": 0.45, "r²SCAN": 0.78, "PBEsol": 0.35, "PBEsol on the mesh": 0.94}, "principal_values_in_HSE06_MHz": [70.8, 69.0, 69.0], "axis_of_b_in_HSE06": "0.58 0.58 -0.58", "quadrupole_coupling_eQVzz/h_MHz": {"HSE06": -99.8, "DD-PBE0": -90.9, "r²SCAN": -95.5, "PBEsol": -77.6, "PBEsol on the mesh": -85.3}, "η_in_HSE06": 0.0, "notes_on_the_results": {"caution": ["Between the one k-point and the mesh, PBEsol differs by over a third in this shell's largest hyperfine coupling, so every method is rough there."]}}, {"nucleus": "²⁹Si", "count": 3, "role": "the one with the most spin in HSE06", "place_Å": "-1.00 1.95 -1.95", "neighbours": "3 Si at 2.33 to 2.34 Å and 1 Se at 2.41 Å", "spin_on_each_atom": {"HSE06": 0.107, "DD-PBE0": 0.099, "r²SCAN": 0.108, "PBEsol": 0.083, "PBEsol on the mesh": 0.085}, "spin_in_its_sphere_in_HSE06": {"s": 0.004, "p": 0.036}, "isotropic_a_MHz": {"HSE06": -27.6, "r²SCAN": -34.9, "PBEsol": -17.0, "PBEsol on the mesh": -23.9}, "axial_b_MHz": {"HSE06": -11.5, "DD-PBE0": -10.9, "r²SCAN": -11.9, "PBEsol": -9.11, "PBEsol on the mesh": -9.26}, "principal_values_in_HSE06_MHz": [-50.6, -16.3, -16.0], "axis_of_b_in_HSE06": "0.59 -0.57 0.57"}, {"nucleus": "²⁹Si", "count": 6, "place_Å": "0.44 5.88 5.00", "from_the_nearest_atom_with_the_most_spin_Å": 5.81, "neighbours": "4 Si at 2.36 Å", "spin_on_each_atom": {"HSE06": 0.008, "DD-PBE0": 0.008, "r²SCAN": 0.008, "PBEsol": 0.007, "PBEsol on the mesh": 0.008}, "spin_in_its_sphere_in_HSE06": {"s": 0.002, "p": 0.001}, "isotropic_a_MHz": {"HSE06": -20.4, "DD-PBE0": -19.7, "r²SCAN": -19.5, "PBEsol": -19.7, "PBEsol on the mesh": -16.4}, "axial_b_MHz": {"HSE06": -0.49, "DD-PBE0": -0.46, "r²SCAN": -0.51, "PBEsol": -0.36, "PBEsol on the mesh": -0.48}, "principal_values_in_HSE06_MHz": [-21.3, -20.0, -19.8], "axis_of_b_in_HSE06": "0.81 -0.37 -0.45"}, {"nucleus": "²⁹Si", "count": 3, "place_Å": "5.92 5.92 -0.45", "from_the_nearest_atom_with_the_most_spin_Å": 5.8, "neighbours": "4 Si at 2.34 to 2.36 Å", "spin_on_each_atom": {"HSE06": 0.005, "DD-PBE0": 0.005, "r²SCAN": 0.005, "PBEsol": 0.005, "PBEsol on the mesh": 0.005}, "spin_in_its_sphere_in_HSE06": {"s": 0.002, "p": 0.001}, "isotropic_a_MHz": {"HSE06": -18.1, "DD-PBE0": -17.9, "r²SCAN": -17.6, "PBEsol": -18.7, "PBEsol on the mesh": -15.3}, "axial_b_MHz": {"HSE06": -0.39, "DD-PBE0": -0.42, "r²SCAN": -0.45, "PBEsol": -0.45, "PBEsol on the mesh": -0.34}, "principal_values_in_HSE06_MHz": [-18.9, -17.8, -17.7], "axis_of_b_in_HSE06": "0.69 0.69 -0.21"}, {"nucleus": "²⁹Si", "count": 3, "place_Å": "4.53 -0.92 0.92", "from_the_nearest_atom_with_the_most_spin_Å": 3.86, "neighbours": "4 Si at 2.35 to 2.36 Å", "spin_on_each_atom": {"HSE06": 0.01, "DD-PBE0": 0.01, "r²SCAN": 0.01, "PBEsol": 0.009, "PBEsol on the mesh": 0.01}, "spin_in_its_sphere_in_HSE06": {"s": 0.002, "p": 0.001}, "isotropic_a_MHz": {"HSE06": -16.3, "DD-PBE0": -14.6, "r²SCAN": -15.6, "PBEsol": -12.8, "PBEsol on the mesh": -12.3}, "axial_b_MHz": {"HSE06": -0.74, "DD-PBE0": -0.69, "r²SCAN": -0.83, "PBEsol": -0.57, "PBEsol on the mesh": -0.66}, "principal_values_in_HSE06_MHz": [-17.8, -15.6, -15.4], "axis_of_b_in_HSE06": "0.77 0.45 -0.45"}, {"nucleus": "²⁹Si", "count": 6, "place_Å": "1.80 4.52 3.63", "from_the_nearest_atom_with_the_most_spin_Å": 3.68, "neighbours": "4 Si at 2.36 Å", "spin_on_each_atom": {"HSE06": 0.013, "DD-PBE0": 0.013, "r²SCAN": 0.012, "PBEsol": 0.012, "PBEsol on the mesh": 0.011}, "spin_in_its_sphere_in_HSE06": {"s": 0.002, "p": 0.001, "d": 0.001}, "isotropic_a_MHz": {"HSE06": -14.6, "DD-PBE0": -13.8, "r²SCAN": -14.6, "PBEsol": -12.1, "PBEsol on the mesh": -10.3}, "axial_b_MHz": {"HSE06": -0.69, "DD-PBE0": -0.65, "r²SCAN": -0.75, "PBEsol": -0.56, "PBEsol on the mesh": -0.41}, "principal_values_in_HSE06_MHz": [-16.0, -14.5, -13.5], "axis_of_b_in_HSE06": "0.94 0.03 0.33"}, {"nucleus": "²⁹Si", "count": 3, "place_Å": "0.45 5.89 -0.44", "from_the_nearest_atom_with_the_most_spin_Å": 4.46, "neighbours": "4 Si at 2.36 Å", "spin_on_each_atom": {"HSE06": 0.002, "DD-PBE0": 0.002, "r²SCAN": 0.002, "PBEsol": 0.002, "PBEsol on the mesh": 0.003}, "spin_in_its_sphere_in_HSE06": {"s": 0.001}, "isotropic_a_MHz": {"PBEsol": -15.8, "PBEsol on the mesh": -11.9}, "axial_b_MHz": {"HSE06": 0.07, "DD-PBE0": 0.06, "r²SCAN": 0.09, "PBEsol": 0.05, "PBEsol on the mesh": 0.06}, "principal_values_in_HSE06_MHz": [-13.2, -13.1, -12.9], "axis_of_b_in_HSE06": "0.68 -0.27 -0.68"}], "agreement_between_methods": {"about": "Each is against HSE06. The overlap is 1 − Σ|s − s′|/Σ(|s| + |s′|) over all atoms, and is 1 where their spins are the same. The counts and the mean are over the shells above that have a principal value of 5 MHz or more in HSE06, and the mean is of the changes' sizes, in the principal value whose axis lies nearest to that of HSE06's largest.", "DD-PBE0": {"overlap_of_the_atoms'_spins": 0.97, "shells_with_the_same_sign_of_a": "8 of 8", "same_strongest_shell": true, "mean_change_in_the_largest_principal_value_percent": 6}, "r²SCAN": {"overlap_of_the_atoms'_spins": 0.97, "shells_with_the_same_sign_of_a": "8 of 8", "same_strongest_shell": true, "mean_change_in_the_largest_principal_value_percent": 4}, "PBEsol": {"overlap_of_the_atoms'_spins": 0.91, "shells_with_the_same_sign_of_a": "8 of 8", "same_strongest_shell": true, "mean_change_in_the_largest_principal_value_percent": 18}}, "host_crystal": {"space_group": "Fd-3m", "primitive_cell_Å": ["0.0000 2.7221 -2.7221", "-2.7221 -2.7221 0.0000", "0.0000 2.7221 2.7221"], "supercell_matrix": [[-3, -6, -3], [-3, 0, 3], [-3, 0, -3]], "nearest_image_Å": 16.3}, "run_times": ["a rough start in PBEsol or PBEsol+U, an HSE06 relaxation, and the couplings in HSE06 and then in the three other methods, and in PBEsol on a mesh, in VASP (216 atoms): 3,841 s on 32 vCPUs (Intel Xeon)."]}